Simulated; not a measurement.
{"material": "amorphous SiO₂/largely crystalline HfO₂ with an oxide layer of 50% Bi and 50% Ca", "family": "dipole layers between amorphous silica and largely crystalline hafnia", "design": {"dopant": "Ca", "codopant": "Bi", "share": 50}, "added_cations_1e14_per_cm2": {"Bi": 3.63, "Ca": 3.63}, "method": "Learned potentials made this structure. NEP89 quenched the two films, and PET-MAD relaxed them, and then, with every mass set to 25 u, melted the middle of the stack at 5000 K, held it at 3200 K for 4.5 ps, cooled it to 1400 K in 9 ps and then to 100 K, and relaxed it. r²SCAN at 500 eV (PAW, Γ point, dipole correction) then relaxed it for up to 12 steps, towards 0.12 eV/Å. Atoms tagged 0 stayed where the potentials put them, and those tagged 2 moved as one body. The undoped stacks' and crystalline oxides' values were calculated beforehand in the DFT code, with the same PAW files. A threshold shift is the vacuum step of a blank, which is the same stack with a layer of HfO₂, less this stack's.", "check_against_measurements": "This method missed its check: for six elements, differences between mean shifts were 0.32 V off, where 0.25 was allowed and predicting no change gives 0.44. That supports a large change's direction, and not its size. The other quantities are unchecked. No measured shift was compared for Bi. No measured shift was compared for Ca.", "limits": "There is no silicon channel, gate metal or fixed charge, and the layer was put at the interface by hand. The potentials have no explicit long-range electrostatics. PET-MAD's energies favour large dipoles more than r²SCAN's do, so it probably exaggerates differences between layers. The slab's free faces can set its gap. The melt's height is fixed by an assumed volume for each oxide, which the added thickness mostly repeats.", "note": "This is one small glass. Its step scatters from glass to glass by 0.6 to 1.2 V, depending on the layer, so only the mean of many is a prediction. A state's shares are as the DFT code divides it among the atoms, and another division would give other shares.", "zero_of_the_shifts": "The blank only adds HfO₂ to HfO₂, which should shift nothing, yet its vacuum step lies 0.26 ± 0.05 V from that of the stack with no layer, for an unknown cause. So the zero of these shifts is unsure by about that much, and those from the blank were mostly more negative than the measured ones.", "threshold_shift_of_all_cells_V": {"mean": -0.897, "standard_error": 0.081, "cells": 127, "mean_from_the_stack_with_no_layer": -0.626}, "r2SCAN": {"vacuum_step_hafnia_less_silica_eV": -1.948, "slab_gap_eV": 2.878, "highest_filled_state_shares": {"Si": 0.04, "O": 0.93, "Hf": 0.0, "Ca": 0.03, "Bi": 0.0}, "lowest_empty_state_shares": {"Si": 0.01, "O": 0.45, "Hf": 0.08, "Ca": 0.01, "Bi": 0.45}, "threshold_shift_V": 1.327, "largest_force_left_eV_per_angstrom": 0.078, "dopants": {"Bi": {"effective_coordination_number": 3.62, "oxygen_bond_angstrom": 2.207, "share_of_its_oxygens_on_Si": 0.64, "share_of_its_oxygens_on_Hf": 0.36}, "Ca": {"effective_coordination_number": 4.53, "oxygen_bond_angstrom": 2.344, "share_of_its_oxygens_on_Si": 0.82, "share_of_its_oxygens_on_Hf": 0.24}}, "Si_O_Si_bridges": 38, "oxygens_on_one_Si": 20, "O_O_bonds": 0}, "structure_from_the_learned_potentials": {"cell_angstrom": [10.5, 10.5, 29.0], "elements": "Si O O Si Si O O O O Si O O O Si O Si O Si O O O O Si O Si Si Si Si O O Si O O O Si Si Si Si O O O O Si O O O Si O O O O O O O O Si O O O O O O O O O Si O Si O Si O Si O O O Hf O O Hf O Hf Hf Hf O O Hf Hf O Hf O O O Hf O Hf O O O O O Hf Hf O O Hf O Hf O O O O O O Hf Hf O O Hf O O O O O Hf O Hf O O O Hf O Hf O O O Hf Hf O O Hf O O O O Ca Bi O O Bi Bi Ca O Ca O O O O O O Bi Ca O", "tags": "011110101110101011011100011100110011010010000101001111111101111000100001212211212121211222211211112122212211112111122122121122222212211212112121111111111111111111", "positions_angstrom": [[6.169, 8.598, 8.473], [0.814, 2.244, 12.129], [9.746, 3.02, 9.932], [9.921, 9.79, 10.922], [1.453, 4.117, 14.894], [3.147, 6.063, 6.714], [1.318, 5.321, 13.791], [7.966, 6.501, 5.97], [5.23, 8.277, 9.791], [7.021, 7.251, 16.415], [10.433, 2.841, 17.898], [3.481, 0.656, 8.133], [6.23, 4.687, 13.12], [1.668, 5.991, 7.404], [8.634, 5.066, 14.071], [1.436, 3.488, 6.105], [5.722, 0.955, 19.709], [2.312, 2.055, 12.828], [7.749, 8.847, 8.664], [3.0, 8.133, 11.972], [5.245, 1.094, 10.155], [0.684, 6.978, 11.865], [9.06, 3.06, 6.45], [9.16, 4.525, 7.095], [2.323, 1.757, 8.321], [9.941, 2.998, 11.581], [8.955, 4.026, 15.26], [0.96, 5.436, 12.178], [2.502, 4.258, 5.092], [5.231, 5.897, 5.314], [8.766, 7.821, 9.365], [1.994, 4.719, 16.289], [0.892, 1.212, 8.843], [1.892, 6.64, 8.884], [7.589, 8.262, 12.005], [0.268, 1.495, 16.938], [6.396, 6.218, 6.458], [1.451, 8.318, 12.448], [6.425, 4.864, 7.395], [9.197, 1.808, 7.484], [0.251, 0.451, 18.295], [5.918, 7.503, 7.313], [6.14, 3.351, 6.818], [2.119, 2.193, 6.769], [5.834, 2.175, 7.887], [2.782, 2.934, 9.343], [3.899, 4.96, 5.741], [0.817, 9.705, 11.74], [10.445, 3.09, 5.51], [4.702, 3.563, 6.069], [2.729, 0.583, 13.209], [3.458, 2.668, 11.853], [10.139, 4.578, 11.873], [2.184, 4.857, 11.254], [6.286, 9.169, 12.264], [3.277, 3.754, 10.653], [4.635, 4.546, 10.45], [9.356, 0.572, 10.08], [7.493, 2.953, 5.935], [7.838, 2.846, 15.315], [7.916, 7.355, 10.687], [10.064, 8.613, 9.838], [2.365, 2.959, 14.218], [9.209, 6.753, 8.302], [0.376, 6.528, 6.483], [5.028, 0.92, 8.552], [8.792, 9.412, 12.098], [9.854, 1.72, 8.966], [5.696, 10.062, 8.052], [9.309, 6.097, 6.853], [1.32, 4.409, 7.464], [7.186, 5.762, 13.854], [7.326, 10.113, 22.091], [6.841, 6.375, 17.856], [2.072, 2.377, 23.856], [5.576, 3.749, 22.381], [6.018, 0.702, 15.967], [10.419, 8.388, 18.173], [3.828, 6.332, 23.484], [2.202, 6.239, 19.881], [2.076, 3.747, 22.383], [5.855, 10.313, 17.763], [9.075, 8.999, 22.384], [7.663, 0.838, 18.094], [5.579, 5.187, 23.907], [7.409, 2.076, 19.75], [0.315, 7.249, 19.73], [7.325, 7.587, 21.899], [0.328, 6.334, 23.484], [0.323, 7.586, 21.899], [9.076, 7.628, 23.857], [5.532, 8.664, 20.334], [2.328, 10.112, 18.221], [5.578, 10.437, 23.906], [2.248, 4.796, 18.399], [7.555, 7.168, 13.18], [3.915, 6.086, 18.005], [9.047, 8.658, 20.321], [2.073, 7.627, 23.859], [0.405, 5.674, 18.31], [2.075, 8.998, 22.385], [7.328, 6.334, 23.483], [3.821, 7.586, 21.9], [5.828, 8.426, 16.358], [0.326, 1.084, 23.481], [0.326, 10.112, 22.093], [0.365, 1.988, 19.858], [5.539, 6.149, 20.086], [3.991, 0.723, 18.042], [6.05, 1.788, 13.339], [0.322, 2.335, 21.897], [8.436, 7.857, 16.069], [9.026, 4.982, 16.546], [9.125, 4.648, 18.488], [7.178, 7.454, 19.812], [9.076, 10.437, 23.907], [3.82, 2.335, 21.898], [5.578, 4.782, 18.67], [0.328, 4.863, 22.094], [2.077, 10.436, 23.908], [2.082, 8.774, 20.017], [5.573, 2.379, 23.852], [1.902, 3.527, 20.021], [3.856, 7.499, 19.8], [2.079, 5.186, 23.908], [3.826, 1.085, 23.482], [9.073, 2.379, 23.853], [3.826, 4.862, 22.094], [5.574, 7.628, 23.855], [9.076, 3.749, 22.381], [8.888, 6.206, 19.742], [7.327, 1.085, 23.48], [3.825, 10.111, 22.094], [9.207, 3.438, 20.19], [7.27, 3.658, 18.364], [5.576, 8.999, 22.383], [3.968, 2.026, 19.701], [7.322, 2.338, 21.896], [3.975, 3.532, 18.294], [9.031, 9.874, 18.724], [9.077, 5.187, 23.907], [9.108, 0.882, 20.162], [7.327, 4.864, 22.091], [1.841, 1.256, 16.695], [3.589, 6.687, 10.159], [5.664, 2.6, 15.214], [8.631, 2.406, 12.328], [7.276, 8.896, 18.421], [6.421, 3.075, 11.665], [4.503, 9.817, 11.393], [1.478, 10.389, 14.858], [4.045, 8.732, 18.154], [8.151, 0.809, 14.176], [2.085, 8.91, 16.546], [10.465, 3.417, 15.057], [5.585, 3.456, 20.27], [9.899, 0.794, 15.785], [2.181, 1.0, 19.859], [1.122, 8.372, 14.027], [3.808, 7.59, 16.29], [0.042, 7.365, 15.977], [6.475, 6.119, 15.306]]}, "structure_after_r2SCAN": {"cell_angstrom": [10.5, 10.5, 29.0], "elements": "Si O O Si Si O O O O Si O O O Si O Si O Si O O O O Si O Si Si Si Si O O Si O O O Si Si Si Si O O O O Si O O O Si O O O O O O O O Si O O O O O O O O O Si O Si O Si O Si O O O Hf O O Hf O Hf Hf Hf O O Hf Hf O Hf O O O Hf O Hf O O O O O Hf Hf O O Hf O Hf O O O O O O Hf Hf O O Hf O O O O O Hf O Hf O O O Hf O Hf O O O Hf Hf O O Hf O O O O Ca Bi O O Bi Bi Ca O Ca O O O O O O Bi Ca O", "tags": "011110101110101011011100011100110011010010000101001111111101111000100001212211212121211222211211112122212211112111122122121122222212211212112121111111111111111111", "positions_angstrom": [[6.169, 8.598, 8.473], [0.903, 2.258, 12.006], [9.77, 3.05, 9.87], [10.03, 9.811, 10.858], [1.452, 4.161, 14.711], [3.147, 6.063, 6.714], [1.424, 5.387, 13.632], [7.966, 6.501, 5.97], [5.282, 8.288, 9.819], [6.965, 7.232, 16.241], [10.433, 2.777, 17.67], [3.481, 0.656, 8.133], [6.187, 4.818, 12.868], [1.668, 5.991, 7.404], [8.592, 5.181, 13.858], [1.436, 3.488, 6.105], [5.703, 0.861, 19.467], [2.382, 2.083, 12.736], [7.749, 8.847, 8.664], [3.085, 8.102, 11.915], [5.231, 1.119, 10.148], [0.738, 7.007, 11.674], [9.06, 3.06, 6.45], [9.16, 4.525, 7.095], [2.323, 1.757, 8.321], [10.011, 3.026, 11.509], [8.933, 4.085, 15.0], [1.035, 5.481, 12.029], [2.502, 4.258, 5.092], [5.231, 5.897, 5.314], [8.808, 7.854, 9.339], [1.948, 4.748, 16.123], [0.892, 1.212, 8.843], [1.892, 6.64, 8.884], [7.683, 8.389, 11.966], [0.255, 1.428, 16.716], [6.396, 6.218, 6.458], [1.523, 8.303, 12.306], [6.425, 4.864, 7.395], [9.197, 1.808, 7.484], [0.195, 0.37, 18.047], [5.918, 7.503, 7.313], [6.14, 3.351, 6.818], [2.119, 2.193, 6.769], [5.834, 2.175, 7.887], [2.798, 2.949, 9.302], [3.899, 4.96, 5.741], [0.97, 9.726, 11.595], [10.445, 3.09, 5.51], [4.702, 3.563, 6.069], [2.828, 0.613, 13.109], [3.535, 2.728, 11.796], [10.227, 4.603, 11.779], [2.278, 4.908, 11.138], [6.531, 9.509, 12.107], [3.33, 3.775, 10.574], [4.714, 4.521, 10.334], [9.366, 0.589, 10.089], [7.493, 2.953, 5.935], [7.835, 2.893, 15.072], [8.024, 7.409, 10.706], [10.114, 8.674, 9.733], [2.394, 2.98, 14.123], [9.209, 6.753, 8.302], [0.376, 6.528, 6.483], [5.028, 0.92, 8.552], [8.997, 9.405, 12.112], [9.854, 1.72, 8.966], [5.696, 10.062, 8.052], [9.309, 6.097, 6.853], [1.32, 4.409, 7.464], [7.121, 5.843, 13.679], [7.295, 9.982, 21.864], [6.765, 6.338, 17.659], [2.042, 2.247, 23.629], [5.546, 3.618, 22.154], [5.937, 0.722, 15.766], [10.414, 8.305, 17.958], [3.797, 6.202, 23.257], [2.181, 6.129, 19.692], [2.045, 3.617, 22.156], [5.824, 10.261, 17.523], [9.044, 8.869, 22.157], [7.648, 0.766, 17.849], [5.548, 5.057, 23.68], [7.381, 1.985, 19.508], [0.279, 7.154, 19.514], [7.294, 7.457, 21.672], [0.297, 6.204, 23.257], [0.292, 7.456, 21.672], [9.045, 7.498, 23.63], [5.488, 8.555, 20.11], [2.286, 10.011, 18.013], [5.547, 10.307, 23.679], [2.22, 4.707, 18.216], [7.381, 7.332, 13.136], [3.88, 6.002, 17.798], [9.028, 8.548, 20.09], [2.042, 7.497, 23.632], [0.377, 5.575, 18.152], [2.044, 8.868, 22.158], [7.297, 6.203, 23.256], [3.79, 7.456, 21.673], [5.766, 8.401, 16.152], [0.295, 0.954, 23.254], [0.295, 9.981, 21.866], [0.325, 1.878, 19.634], [5.507, 6.034, 19.884], [3.953, 0.618, 17.847], [6.038, 1.876, 13.129], [0.291, 2.205, 21.67], [8.386, 7.843, 15.923], [9.019, 4.985, 16.33], [9.108, 4.556, 18.26], [7.138, 7.358, 19.586], [9.045, 10.307, 23.68], [3.789, 2.205, 21.671], [5.542, 4.692, 18.453], [0.297, 4.733, 21.867], [2.046, 10.306, 23.681], [2.042, 8.661, 19.818], [5.542, 2.248, 23.625], [1.881, 3.408, 19.82], [3.824, 7.391, 19.577], [2.048, 5.055, 23.682], [3.796, 0.954, 23.255], [9.042, 2.248, 23.626], [3.796, 4.732, 21.866], [5.543, 7.498, 23.628], [9.046, 3.619, 22.154], [8.831, 6.102, 19.509], [7.296, 0.955, 23.253], [3.794, 9.981, 21.867], [9.18, 3.33, 19.96], [7.241, 3.594, 18.138], [5.545, 8.869, 22.156], [3.928, 1.924, 19.475], [7.291, 2.208, 21.67], [3.941, 3.438, 18.083], [8.993, 9.772, 18.495], [9.046, 5.057, 23.68], [9.073, 0.77, 19.936], [7.296, 4.734, 21.864], [1.831, 1.173, 16.503], [3.646, 6.708, 10.081], [5.668, 2.631, 15.022], [8.715, 2.448, 12.254], [7.22, 8.832, 18.228], [6.413, 3.186, 11.466], [4.581, 9.878, 11.406], [1.46, 10.355, 14.646], [3.972, 8.628, 17.941], [8.164, 0.872, 13.826], [2.043, 8.84, 16.324], [10.447, 3.507, 14.762], [5.558, 3.341, 20.041], [9.91, 0.812, 15.509], [2.132, 0.891, 19.64], [1.119, 8.334, 13.861], [3.743, 7.507, 16.069], [-0.007, 7.316, 15.755], [6.42, 6.081, 15.153]]}, "run_times": ["melt and quench of 2 cells with the learned potential PET-MAD, 64 runs (162 atoms): 3,067 to 6,773 s each on 4 vCPUs (AMD EPYC, Intel Xeon).", "r²SCAN relaxation, 128 runs (162 atoms): 112 to 903 s each on 16 vCPUs (AMD EPYC, Intel Xeon).", "HSE06 single point, 4 runs (162 atoms): 463 to 796 s each on 16 vCPUs (AMD EPYC)."]}